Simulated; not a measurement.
{"formula": "C20H18O2", "space_group": "P-1", "property": "electric field gradients and quadrupole couplings", "method": {"name": "r²SCAN+rVV10", "program": "dft", "known_error": "In our tests on 74 crystals, 83 quadrupole couplings of various elements lay typically 10% from the measured ones, and within 25% four times in five, though small ones can be far off."}, "notes": ["The gradients are for atoms at rest. Vzz is the tensor's principal value of largest size. A coupling is the size of eQVzz/h, for the isotope's tabulated quadrupole moment Q (Stone, IAEA, INDC(NDS)-0833, 2021). A site's number counts its element's sites in the structure's order.", "Our tests had no ²H. Where water or a CH₃, NH₃ or NH₄ group turns, a measured coupling is an average, and can be far smaller.", "The remaining notes are on the crystal's structure and ground state.", "In a crystal of molecules, the gap in r²SCAN+rVV10 was typically 35 to 45% narrower than by G₀W₀ in our tests."], "caution": "Some of these results are doubtful; see the notes after them.", "values": {"sites": {"C1": {"Vzz_1e21_V_per_m2": 2.59, "asymmetry": 0.43}, "C2": {"Vzz_1e21_V_per_m2": 2.86, "asymmetry": 0.11}, "C3": {"Vzz_1e21_V_per_m2": 0.73, "asymmetry": 0.57}, "C4": {"Vzz_1e21_V_per_m2": 2.83, "asymmetry": 0.15}, "C5": {"Vzz_1e21_V_per_m2": 2.29, "asymmetry": 0.57}, "C6": {"Vzz_1e21_V_per_m2": 2.97, "asymmetry": 0.59}, "C7": {"Vzz_1e21_V_per_m2": -0.83, "asymmetry": 0.9}, "C8": {"Vzz_1e21_V_per_m2": 2.66, "asymmetry": 0.18}, "C9": {"Vzz_1e21_V_per_m2": 5.58, "asymmetry": 0.2}, "C10": {"Vzz_1e21_V_per_m2": 2.34, "asymmetry": 0.56}, "C11": {"Vzz_1e21_V_per_m2": 3.15, "asymmetry": 0.08}, "C12": {"Vzz_1e21_V_per_m2": 2.61, "asymmetry": 0.42}, "C13": {"Vzz_1e21_V_per_m2": 2.74, "asymmetry": 0.29}, "C14": {"Vzz_1e21_V_per_m2": 2.85, "asymmetry": 0.15}, "C15": {"Vzz_1e21_V_per_m2": -1.06, "asymmetry": 0.52}, "C16": {"Vzz_1e21_V_per_m2": 2.6, "asymmetry": 0.28}, "C17": {"Vzz_1e21_V_per_m2": 2.56, "asymmetry": 0.41}, "C18": {"Vzz_1e21_V_per_m2": 1.31, "asymmetry": 0.95}, "C19": {"Vzz_1e21_V_per_m2": 2.85, "asymmetry": 0.15}, "C20": {"Vzz_1e21_V_per_m2": 2.94, "asymmetry": 0.14}, "H1": {"Vzz_1e21_V_per_m2": 2.83, "asymmetry": 0.05, "isotope": "2H", "quadrupole_coupling_size_MHz": 0.195, "highest_NQR_line_MHz": 0.149}, "H2": {"Vzz_1e21_V_per_m2": 2.9, "asymmetry": 0.06, "isotope": "2H", "quadrupole_coupling_size_MHz": 0.201, "highest_NQR_line_MHz": 0.154}, "H3": {"Vzz_1e21_V_per_m2": 2.91, "asymmetry": 0.07, "isotope": "2H", "quadrupole_coupling_size_MHz": 0.201, "highest_NQR_line_MHz": 0.155}, "H4": {"Vzz_1e21_V_per_m2": 2.52, "asymmetry": 0.05, "isotope": "2H", "quadrupole_coupling_size_MHz": 0.174, "highest_NQR_line_MHz": 0.133}, "H5": {"Vzz_1e21_V_per_m2": 3.77, "asymmetry": 0.15, "isotope": "2H", "quadrupole_coupling_size_MHz": 0.261, "highest_NQR_line_MHz": 0.205}, "H6": {"Vzz_1e21_V_per_m2": 2.91, "asymmetry": 0.07, "isotope": "2H", "quadrupole_coupling_size_MHz": 0.201, "highest_NQR_line_MHz": 0.155}, "H7": {"Vzz_1e21_V_per_m2": 2.73, "asymmetry": 0.01, "isotope": "2H", "quadrupole_coupling_size_MHz": 0.189, "highest_NQR_line_MHz": 0.142}, "H8": {"Vzz_1e21_V_per_m2": 2.73, "asymmetry": 0.04, "isotope": "2H", "quadrupole_coupling_size_MHz": 0.188, "highest_NQR_line_MHz": 0.143}, "H9": {"Vzz_1e21_V_per_m2": 2.91, "asymmetry": 0.05, "isotope": "2H", "quadrupole_coupling_size_MHz": 0.201, "highest_NQR_line_MHz": 0.153}, "H10": {"Vzz_1e21_V_per_m2": 2.89, "asymmetry": 0.06, "isotope": "2H", "quadrupole_coupling_size_MHz": 0.199, "highest_NQR_line_MHz": 0.153}, "H11": {"Vzz_1e21_V_per_m2": 2.74, "asymmetry": 0.01, "isotope": "2H", "quadrupole_coupling_size_MHz": 0.189, "highest_NQR_line_MHz": 0.143}, "H12": {"Vzz_1e21_V_per_m2": 2.88, "asymmetry": 0.07, "isotope": "2H", "quadrupole_coupling_size_MHz": 0.199, "highest_NQR_line_MHz": 0.153}, "H13": {"Vzz_1e21_V_per_m2": 2.87, "asymmetry": 0.07, "isotope": "2H", "quadrupole_coupling_size_MHz": 0.198, "highest_NQR_line_MHz": 0.152}, "H14": {"Vzz_1e21_V_per_m2": 2.87, "asymmetry": 0.05, "isotope": "2H", "quadrupole_coupling_size_MHz": 0.198, "highest_NQR_line_MHz": 0.151}, "H15": {"Vzz_1e21_V_per_m2": 2.88, "asymmetry": 0.06, "isotope": "2H", "quadrupole_coupling_size_MHz": 0.199, "highest_NQR_line_MHz": 0.152}, "H16": {"Vzz_1e21_V_per_m2": 2.72, "asymmetry": 0.02, "isotope": "2H", "quadrupole_coupling_size_MHz": 0.188, "highest_NQR_line_MHz": 0.142}, "H17": {"Vzz_1e21_V_per_m2": 2.57, "asymmetry": 0.01, "isotope": "2H", "quadrupole_coupling_size_MHz": 0.177, "highest_NQR_line_MHz": 0.134}, "H18": {"Vzz_1e21_V_per_m2": 2.89, "asymmetry": 0.06, "isotope": "2H", "quadrupole_coupling_size_MHz": 0.2, "highest_NQR_line_MHz": 0.153}, "O1": {"Vzz_1e21_V_per_m2": 16.3, "asymmetry": 0.98, "isotope": "17O", "quadrupole_coupling_size_MHz": 10.1, "highest_NQR_line_MHz": 2.68}, "O2": {"Vzz_1e21_V_per_m2": -17.4, "asymmetry": 0.29, "Vzz_axis": "at 90° to its shortest bond (to C)", "isotope": "17O", "quadrupole_coupling_size_MHz": 10.7, "highest_NQR_line_MHz": 3.17}}}, "structure": {"cell": {"a": 7.559, "b": 9.067, "c": 10.919, "alpha": 84.6, "beta": 84.79, "gamma": 69.09}, "sites": [["C", "2i", -0.0054, 0.2719, 0.1012], ["C", "2i", 0.0155, 0.3889, 0.7616], ["C", "2i", 0.0349, 0.3152, 0.231], ["C", "2i", 0.056, 0.734, 0.2232], ["C", "2i", 0.0996, 0.4576, 0.2111], ["C", "2i", 0.1431, 0.6003, 0.5617], ["C", "2i", 0.1512, 0.6483, 0.6879], ["C", "2i", 0.1693, 0.0591, 0.3705], ["C", "2i", 0.1764, 0.1738, 0.0314], ["C", "2i", 0.1962, 0.1726, 0.2828], ["C", "2i", 0.242, 0.7066, 0.1782], ["C", "2i", 0.2837, 0.4876, 0.5062], ["C", "2i", 0.2854, 0.4318, 0.1635], ["C", "2i", 0.3233, 0.9308, 0.4114], ["C", "2i", 0.3411, 0.23, 0.0087], ["C", "2i", 0.3555, 0.5554, 0.147], ["C", "2i", 0.381, 0.1516, 0.2333], ["C", "2i", 0.4045, 0.2676, 0.1306], ["C", "2i", 0.4654, 0.9753, 0.7242], ["C", "2i", 0.4936, 0.085, 0.6342], ["H", "2i", 0.0154, 0.6641, 0.5132], ["H", "2i", 0.0334, 0.1481, 0.7526], ["H", "2i", 0.0277, 0.0703, 0.4079], ["H", "2i", 0.0684, 0.616, 0.9545], ["H", "2i", 0.0882, 0.8968, 0.9371], ["H", "2i", 0.1603, 0.3644, 0.7251], ["H", "2i", 0.1906, 0.7538, 0.6812], ["H", "2i", 0.2661, 0.557, 0.7357], ["H", "2i", 0.276, 0.4592, 0.413], ["H", "2i", 0.2968, 0.8027, 0.1677], ["H", "2i", 0.3014, 0.3361, 0.9454], ["H", "2i", 0.3003, 0.8432, 0.4794], ["H", "2i", 0.3244, 0.9863, 0.7631], ["H", "2i", 0.4126, 0.4214, 0.5524], ["H", "2i", 0.3733, 0.1815, 0.5986], ["H", "2i", 0.4572, 0.1368, 0.9643], ["H", "2i", 0.4467, 0.7438, 0.8849], ["H", "2i", 0.5008, 0.5307, 0.1102], ["O", "2i", 0.1305, 0.8111, 0.8817], ["O", "2i", 0.1871, 0.0461, 0.9981]], "relaxed_in": "r²SCAN+rVV10", "starting_structure": "a measured one from the Crystallography Open Database"}, "ground_state": {"method": "r²SCAN+rVV10", "program": "dft", "energy_above_hull_meV_per_atom": 181, "magnetic_order": "none"}, "notes_on_the_results": {"notes": ["By Löwdin's projections, O1's p orbital along the axis of Vzz holds 1.32 electrons, and the two across it 1.79 each on average; O2's p orbital along the axis of Vzz holds 1.84 electrons, and the two across it 1.44 each on average. These counts move charge from anions to cations, so they compare only between sites with like neighbours, and to about 0.03 electron. In our tests such counts followed large changes of a gradient, but not always those of about 10%.", "Where the asymmetry is near 1, Vzz's sign and axis say little."]}, "run_times": {"this_property": ["r²SCAN+rVV10 single point with electric field gradients (80 atoms, 60 k-points): 21 s on 16 vCPUs (Intel Xeon).", "r²SCAN+rVV10 single point (80 atoms, 60 k-points): 34 s on 16 vCPUs (AMD EPYC).", "Together these used 15 vCPU-minutes."]}}